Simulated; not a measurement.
{"formula": "C10H26Co3N4O20P4", "space_group": "P-1", "property": "band gap and magnetic moments under pressure", "method": {"name": "r²SCAN+U+rVV10 (U = 2.3 eV on Co), from cells of slightly less and more volume with the shape and atoms relaxed, at 0 K", "program": "dft", "known_error": "In our tests of r²SCAN on nine mostly stiff crystals without moments, the gap's dE/d ln V was on average 1.0 eV from the measured one and its dE/dP 7 meV per GPa, though a soft crystal's error per GPa can be many times that, and those tests say nothing of a magnet's slopes."}, "notes": ["The remaining notes are on the crystal's structure and ground state.", "In our tests on oxides, the gap in r²SCAN with a U missed measured ones by 0.5 eV on average, and was about as often too wide as too narrow.", "r²SCAN+U+rVV10 can choose the wrong magnetic order, or give one to a crystal that really has none."], "caution": "Some of these results are doubtful; see the notes after them.", "values": {"gap_slope_with_pressure_meV_per_GPa": 12.3, "gap_slope_with_log_volume_eV": -0.43, "least_direct_gap_slope_with_log_volume_eV": -0.41, "log_moment_slope_with_log_volume": 0.0, "hydrostatic_bulk_modulus_GPa": 35.3}, "structure": {"cell": {"a": 5.069, "b": 9.476, "c": 12.36, "alpha": 87.48, "beta": 87.8, "gamma": 77.99}, "sites": [["N", "2i", 0.1774, 0.5159, 0.7348], ["N", "2i", 0.3504, 0.3048, 0.666], ["H", "2i", 0.0307, 0.571, 0.3851], ["H", "2i", 0.0411, 0.3297, 0.1641], ["H", "2i", 0.1619, 0.5196, 0.0462], ["H", "2i", 0.1223, 0.2384, 0.914], ["H", "2i", 0.1861, 0.3421, 0.2912], ["H", "2i", 0.2334, 0.6725, 0.0141], ["H", "2i", 0.1964, 0.1156, 0.8295], ["H", "2i", 0.2862, 0.7395, 0.2441], ["H", "2i", 0.5079, 0.8523, 0.015], ["H", "2i", 0.4636, 0.8549, 0.7291], ["H", "2i", 0.534, 0.638, 0.4892], ["H", "2i", 0.3912, 0.821, 0.9012], ["H", "2i", 0.4926, 0.5285, 0.8411], ["Co", "1a", 0, 0, 0], ["Co", "2i", 0.3438, 0.1023, 0.595], ["C", "2i", -0.0016, 0.3431, 0.2508], ["C", "2i", 0.124, 0.7843, 0.7064], ["C", "2i", 0.1429, 0.4167, 0.665], ["C", "2i", 0.42, 0.465, 0.7835], ["C", "2i", 0.5257, 0.3346, 0.7403], ["P", "2i", 0.105, 0.0445, 0.2535], ["P", "2i", 0.1871, 0.7811, 0.5591], ["O", "2i", 0.0534, 0.0727, 0.7153], ["O", "2i", 0.072, 0.2264, 0.4928], ["O", "2i", 0.0881, 0.6186, 0.0258], ["O", "2i", 0.15, 0.0635, 0.1318], ["O", "2i", 0.2164, 0.1376, 0.9062], ["O", "2i", 0.3535, 0.8279, 0.9796], ["O", "2i", 0.3267, 0.9026, 0.5222], ["O", "2i", 0.3706, 0.7781, 0.7611], ["O", "2i", 0.3705, 0.0277, 0.3107], ["O", "2i", 0.3985, 0.6323, 0.5464]], "relaxed_in": "r²SCAN+U+rVV10 (U = 2.3 eV on Co)", "starting_structure": "a measured one from the Crystallography Open Database"}, "ground_state": {"method": "r²SCAN+U+rVV10", "program": "dft", "energy_above_hull_meV_per_atom": 175, "band_gap_eV": 3.68, "magnetic_order": "ferrimagnetic", "kind_of_order_is_decided_in_this_method": false}, "notes_on_the_results": {"notes": ["With 2% less and more volume (steps of 0.02 in ln V), and the shape and atoms relaxed, in the same magnetic order, the pressure changes by +0.76 and −0.66 GPa, which is a bulk modulus of 35.3 GPa. Each 1% of volume changes a by 0.32%, b by 0.32% and c by 0.32%, and the angles too.", "The r²SCAN+U+rVV10 gap changes by +7 meV when squeezed and by −10 meV when stretched, so dE/d ln V is −0.43 eV and dE/dP is 12.3 meV per GPa.", "The least direct gap changes by +7 meV when squeezed and by −10 meV when stretched, so its dE/d ln V is −0.41 eV and its dE/dP is 11.7 meV per GPa.", "The integral of the spin density's size, which is 0.14 μB per atom, changes by 0.00% when squeezed and by 0.00% when stretched, so d ln m/d ln V is 0.00. The net moment doesn't change.", "Its elastic constants didn't settle whether the structure is mechanically stable, and these results are for it with its symmetry kept.", "A slope of under 1 eV in the volume is within the method's error, so even its sign is unsure.", "The remaining notes are on the crystal's structure and ground state.", "The crystal's relaxation moved far from the starting structure.", "The magnetic order is undecided, since the lowest states are too close to rank with confidence."]}, "run_times": {"this_property": ["r²SCAN+U+rVV10 relaxation in a fixed cell, 11 runs (67 atoms, 72 k-points, spin-polarised): from 3.9 min (2 steps) to 15 min (8 steps) on 16 vCPUs (Intel Xeon), summing to 96 min.", "r²SCAN+U+rVV10 single point with band energies, 3 runs (67 atoms, 72 k-points, bands at 46 k-points, spin-polarised): 61 s to 2.4 min each on 16 vCPUs, summing to 5.1 min.", "Together these used 27 vCPU-hours."]}}